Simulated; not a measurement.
{"formula": "RbSrNbO4", "space_group": "P2_1/m", "property": "effective masses", "method": {"name": "r²SCAN without spin–orbit coupling or phonons, as the bare bands' conductivity masses, averaged over each edge's carriers at 300 K", "program": "The DFT code and BoltzTraP2 26.3.1", "known_error": "We have no test on bands as narrow as its holes', whose masses depend strongly on the functional, and whose real carriers often hop as small polarons, while in our tests the electrons' masses of 12 semiconductors were 8% off HSE06's."}, "notes": ["A carrier's mass is the harmonic mean over directions.", "The distance to the next band is the least at one k-point, among the states within 0.1 eV of the edge.", "Values are capped at 50 mₑ. A heavier mass is only rough, and the interpolation's noise can make it far too light.", "Coordinates of k are in the reciprocal axes of the conventional cell.", "The remaining notes are on the crystal's structure and ground state.", "In a wide-gap oxide of Ti, V, Nb, Ta, Mo or W, the gap in r²SCAN is typically 0 to 15% below the measured edge of absorption, by our tests."], "structure": {"cell": {"a": 6.396, "b": 6.307, "c": 7.616, "beta": 105.61}, "sites": [["Rb", "2e", 0.2042, 0.25, 0.4265], ["Sr", "2e", 0.3038, 0.25, 0.9465], ["Nb", "2e", 0.7713, 0.25, 0.8371], ["O", "2e", 0.9622, 0.25, 0.064], ["O", "2e", 0.9514, 0.25, 0.6834], ["O", "4f", 0.4206, 0.5229, 0.1837]], "relaxed_in": "r²SCAN", "starting_structure": "a calculated one from the Alexandria database"}, "values": {"electron_mass_mₑ": 0.63, "electron_masses_by_direction_mₑ": {"at 10° from c": 0.79, "across that direction": 0.57}, "electron_density_of_states_mass_mₑ": 0.63, "effective_density_of_conduction_states_at_300_K_per_cm3": 1.2e+19, "conduction_bottom_at": "Γ", "distance_to_the_next_conduction_band_eV": 0.81, "hole_mass_mₑ": 4.7, "hole_masses_by_direction_mₑ": {"along b": 1.6, "at 17° from [10−1]": "over 50", "at 6° from [101]": "over 50"}, "hole_density_of_states_mass_mₑ": 9.0, "effective_density_of_valence_states_at_300_K_per_cm3": 6.8e+20, "valence_top_at": "zone-boundary point k = (0.5, 0, 0)", "distance_to_the_next_valence_band_eV": 0.11}, "ground_state": {"method": "r²SCAN", "program": "dft", "energy_above_hull_meV_per_atom": 88, "magnetic_order": "none"}, "notes_on_the_results": {"notes": ["Holes, whose edge lies at the zone-boundary point k = (0.5, 0, 0): 1.60 mₑ along b, 77 at 17° from [10−1] and 180 at 6° from [101], with a harmonic mean of 4.67. Their density-of-states mass, with all bands and valleys, is 8.99 mₑ. At the edge's own wavevector, the next band lies 0.21 eV lower. Among the states within 0.1 eV of the edge, that vertical distance falls to about 0.11 eV."]}, "run_times": {"this_property": ["r²SCAN single point with band energies, 5 runs (14 atoms, 36 k-points): from 11 s (bands at 254 k-points) to 15 s (bands at 320 k-points) on 16 vCPUs (Intel Xeon), summing to 65 s.", "BoltzTraP2, band interpolation and Boltzmann transport (14 atoms, 9 bands, 530 irreducible k-points): 8 s on 4 vCPUs (Intel Xeon).", "Together these used 18 vCPU-minutes."]}}